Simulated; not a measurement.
{"formula": "BaCeAcN3", "space_group": "P2_1/m", "property": "refractive index and optical absorption", "method": {"name": "r²SCAN by independent particles, moved to HSE06's gap, without excitons, local fields, phonons or spin–orbit coupling", "program": "dft", "known_error": "In our tests on 54 crystals with direct gaps over 1.2 eV, it missed the refractive index measured below the gap by 3% on average, while Abbe numbers were about a quarter too high, and absorption near the edge was often only half the measured."}, "notes": ["r²SCAN misplaces the f levels of Ce, so the transitions from or to them are unreliable.", "The onsets share the error of HSE06's gap. In our three tests on gaps that end in an empty f level, HSE06 without spin–orbit coupling lay 0 to 1.1 eV above the measured optical gap.", "Coordinates of k are in the reciprocal axes of the conventional cell."], "caution": "Some of these results are doubtful; see the notes after them.", "values": {"refractive_index_at_long_wavelengths": 2.76, "electronic_permittivity": 7.63, "refractive_index_at_589_nm": 3.26, "refractive_index_at_589_nm_by_polarisation": {"along b": 3.2, "at 16° from a": 3.23, "at 28° from c": 3.36}, "birefringence_at_long_wavelengths": 0.112, "birefringence_at_589_nm": 0.159, "abbe_number": null, "onset_of_direct_absorption_at_1_per_μm_eV": 2.2, "onset_above_band_gap_eV": 0.32, "onset_of_direct_absorption_at_10_per_μm_eV": 2.36, "direct_absorption_at_589_nm_per_μm": 0.48, "efficiency_of_an_ideal_solar_cell_0.5_μm_thick_by_direct_absorption_percent": 17.0}, "structure": {"cell": {"a": 6.534, "b": 3.896, "c": 9.639, "beta": 102.26}, "sites": [["Ba", "2e", 0.1479, 0.25, 0.1884], ["Ce", "2e", 0.368, 0.25, 0.8502], ["Ac", "2e", 0.7381, 0.25, 0.4581], ["N", "2e", 0.0687, 0.25, 0.6681], ["N", "2e", 0.5385, 0.25, 0.6653], ["N", "2e", 0.6951, 0.25, 0.0336]], "relaxed_in": "r²SCAN", "starting_structure": "a calculated one from the Alexandria database"}, "ground_state": {"method": "r²SCAN", "program": "dft", "energy_above_hull_meV_per_atom": 21, "magnetic_order": "none"}, "notes_on_the_results": {"notes": ["Every transition is moved up by 0.85 eV, which makes the least direct gap 1.88 eV, as in HSE06. That is also its band gap.", "The transition across r²SCAN's least direct gap, at a point near k = (0, 0, 0.08), is forbidden or nearly so: its Kane energy 2|p|²/m is under 0.01 eV. The first transition at that point whose mean Kane energy is 1 eV or more lies 1.85 eV higher.", "Direct absorption that is under 1 per μm, but can still matter in a thick piece, begins at the least direct gap of 1.88 eV.", "Some polarisation reaches 1 per μm at 2.09 eV, and at 2.26 eV all of them do, a spread of 0.16 eV. The first polarisation lies at 12° from a and the last at 39° from c, 75° apart.", "Up to 9 eV, the mean ε₂, smoothed by 0.1 eV, has peaks of 6.6 at 4.9 eV and 7.1 at 7.2 eV.", "Light of 589 nm lies above the direct gap, so the index there is the real part of a complex one, which we haven't tested and which can change fast with the wavelength. The mean index rises by 0.3152 from 656 to 486 nm, for an Abbe number of 7.2, which doesn't count, since the crystal absorbs at or near those wavelengths.", "Sunlight (AM1.5G) offers 17.5 mA/cm² above the band gap of 1.88 eV, of which a film 500 nm thick on a mirror, with no reflection at its front, absorbs 11.8. With only the radiative loss of a perfect absorber with that gap, a film's efficiency would be 17.0%.", "Spin–orbit coupling, which is left out, narrows the least direct gap by 0.07 eV, and may move the onsets by as much.", "The remaining notes are on the crystal's structure and ground state.", "At its size, the gap in r²SCAN is typically 20 to 40% too narrow, by our tests, and can be under half the real one."]}, "run_times": {"this_property": ["HSE06 single point with band energies (12 atoms, 72 k-points, bands at 9 k-points): 6.6 min on 32 vCPUs (Intel Xeon).", "r²SCAN single point with independent-particle optics, 2 runs (12 atoms, 72 k-points): 65 s (1 k-point for the optics, 76 empty bands) and 16 min (105 empty bands, k·p interpolation between the k-points) on 4 vCPUs (Intel Xeon).", "Together these used 4.7 vCPU-hours."]}}